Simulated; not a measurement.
{"material": "Ni(111) on LaInO₃(010) (orthorhombic perovskite structure)", "family": "metal films on oxides and halides", "design": {"metal": "Ni(111)", "substrate": "LaInO3(010)"}, "interface": "Ni(111) on LaInO₃(010) (orthorhombic perovskite structure)", "metal_structure": "fcc", "model": "A clean film on a clean face, at 0 K. It is strained to a common cell with at least six of its atoms to a layer, and never to a smaller one or a multiple of that, even where the two lattices match, so it usually meets the face at many different sites. The work of adhesion is the work to part them, or twice the metal's surface energy if that is less. The contact angle follows from it by the Young–Dupré equation.", "method": "r²SCAN+rVV10 with PAW at 450 eV, in the DFT code. The learned potential PET-MAD searched for the face's reconstruction and the film's placing, and DFT relaxed the lowest that it found, with the ceramic's lower half held and the film's outer layers rigid. There is no dipole correction. The ceramic's surface energy is that of the lowest reconstruction that PET-MAD found in short searches of the face's smallest cell and of larger ones, by r²SCAN+rVV10, with its own PAW datasets and a smooth cutoff centred on 540 eV. It was relaxed on the slab's top, and the underside's share was taken off, so that the value is for a slab with it on both faces. A longer search might lower it. Each material's crystal, the ceramic's surface energy, the metal's and an insulator's band edges were calculated once beforehand, and aren't among this design's timed runs. The crystals and edges are from the DFT code, and a surface energy whose method isn't given above is from the DFT code.", "check_against_measurements": {"summary": "The work of adhesion was compared with published wetting, mostly read at second hand (Harding 1970, Ogino 1973, Li 1992, Gladkikh 2015, and others). Nearly all is of liquid drops, whose works were divided by 0.78, the median ratio of the liquids' measured tensions to the calculated surface energies. On 46 pairs, changes were 0.73 J/m² off, against 0.84 for predicting none, but changes of substrate alone were no better than predicting none, and Fe, Co and Ni on silica came out about 1 J/m² too low. So the least change is supported only for a change of metal. A single contact angle, fitted to all pairs, does better, at 0.60. Pairs that reacted in the laboratory were left out, though some are allowed here, such as Ti on MgO. The angle was not scored, and the height and the barrier are unchecked. Three pairs that were found later, on Y₂O₃ and BaTiO₃, were missed by 0.4 to 0.6 J/m², and leave those figures nearly as they are. Only 16 of the listed crystals were compared, so the rest are unchecked, as are films of Sb, Bi and compounds.", "properties": {"work of adhesion": {"bar": "missed, with an error in a change of 0.73 J/m² where at most 0.45 was allowed, and 73% of signs right where 80% were needed", "least_change_taken_as_resolved": "0.8 J/m²"}}, "failed": {"a work of adhesion's change between two substrates": "an error in a change of 0.68 J/m², against a bar of 0.45 and 0.60 for predicting no change"}}, "warnings": ["This face is polar, so half of its outermost plane was moved to the slab's other side. A real one may be compensated otherwise.", "The pair was screened for reactions by a potential with no spin, which can miss this metal's."], "caution": "Some of these results are doubtful; see the notes after them.", "work_of_adhesion_J_per_m2": null, "work_to_part_J_per_m2": null, "work_to_part_before_sides_relax_J_per_m2": null, "work_to_part_by_PET_MAD_J_per_m2": null, "given_back_as_sides_relax_J_per_m2": null, "contact_angle_degrees": null, "metal_surface_energy_J_per_m2": 2.47, "ceramic_surface_energy_mean_of_both_faces_J_per_m2": 1.62, "first_layer_above_highest_ceramic_atom_angstrom": 1.39, "first_layer_to_nearest_ceramic_atom": {"Ni–In": {"least_angstrom": 2.35, "mean_angstrom": 2.98, "film_atoms": 20, "film_atoms_near_the_least": 6, "near_means_within_angstrom": 0.35}, "Ni–O": {"least_angstrom": 1.91, "mean_angstrom": 2.67, "film_atoms": 20, "film_atoms_near_the_least": 9, "near_means_within_angstrom": 0.35}, "Ni–La": {"least_angstrom": 3.53, "mean_angstrom": 4.1, "film_atoms": 20, "film_atoms_near_the_least": 6, "near_means_within_angstrom": 0.35}}, "in_the_top_angstrom_of_a_cell_of_the_bare_face": "1 In and 2 O, for the reconstruction under the film", "area_angstrom2": 101.8, "film_principal_strains": [0.0159, -0.0371], "angle_as_laid_between_film_shortest_in_plane_bond_and_face_shortest_repeat_degrees": 14.5, "k_mesh": [3, 2, 1], "electron_barrier_with_HSE06_edges_eV": 1.87, "ceramic_HSE06_gap_on_its_mesh_eV": 4.39, "barrier_range_over_the_middle_atoms_eV": 0.39, "barrier_definition": "The bulk's HSE06 conduction edge, lined up on the electrostatic potential at the slab's middle atoms, less the slab's r²SCAN+rVV10 Fermi level. The range is the span of those atoms' line-ups. That span is between single sites of a thin, relaxed slab, and isn't the mean's error. In 173 test designs the innermost atoms alone moved the mean by at most about 0.25 eV.", "bulk_HSE06_and_r2SCAN_edges_seconds_on_16_CPUs": 162, "crystals": ["LaInO₃ is indexed in Pnma, with a = 5.934 Å, b = 8.219 Å, c = 5.718 Å, as DFT relaxed it. It started from the Crystallography Open Database's entry 2013696, which PET-MAD relaxed first."], "structure_relaxed_by_PET_MAD": {"cell_angstrom": [[5.718, 5.934, 0.0], [-11.435, 5.934, 0.0], [0.0, 0.0, 27.168]], "elements": ["In", "In", "In", "O", "O", "O", "O", "O", "O", "La", "La", "La", "La", "La", "La", "O", "O", "O", "O", "O", "O", "O", "O", "O", "O", "O", "O", "In", "In", "In", "In", "In", "In", "O", "O", "O", "O", "O", "O", "La", "La", "La", "La", "La", "La", "O", "O", "O", "O", "O", "O", "O", "O", "O", "O", "O", "O", "In", "In", "In", "Ni", "Ni", "Ni", "Ni", "Ni", "Ni", "Ni", "Ni", "Ni", "Ni", "Ni", "Ni", "Ni", "Ni", "Ni", "Ni", "Ni", "Ni", "Ni", "Ni", "Ni", "Ni", "Ni", "Ni", "Ni", "Ni", "Ni", "Ni", "Ni", "Ni", "Ni", "Ni", "Ni", "Ni", "Ni", "Ni", "Ni", "Ni", "Ni", "Ni", "Ni", "Ni", "Ni", "Ni", "Ni", "Ni", "Ni", "Ni", "Ni", "Ni", "Ni", "Ni", "Ni", "Ni", "Ni", "Ni", "Ni", "Ni", "Ni", "Ni", "Ni", "Ni", "Ni", "Ni", "Ni", "Ni", "Ni", "Ni", "Ni", "Ni", "Ni", "Ni", "Ni", "Ni", "Ni", "Ni", "Ni", "Ni", "Ni", "Ni"], "positions_angstrom": [[-2.183, 9.665, 5.789], [3.535, 3.73, 5.789], [-2.183, 3.73, 5.789], [-2.597, 8.63, 7.614], [-8.315, 8.63, 7.614], [-2.597, 2.696, 7.614], [-9.397, 4.928, 6.156], [2.039, 4.928, 6.156], [-3.679, 4.928, 6.156], [-2.805, 6.284, 7.884], [-8.523, 6.284, 7.884], [2.913, 6.284, 7.884], [-5.233, 9.379, 7.538], [0.484, 3.444, 7.538], [-5.233, 3.444, 7.538], [-0.464, 8.86, 5.5], [-6.182, 8.86, 5.5], [-0.464, 2.926, 5.5], [-6.4, 5.474, 7.747], [5.035, 5.474, 7.747], [-0.682, 5.474, 7.747], [-3.978, 10.692, 9.297], [1.74, 4.758, 9.297], [-3.978, 4.758, 9.297], [-4.599, 7.725, 9.297], [1.119, 1.79, 9.297], [1.119, 7.725, 9.297], [-2.892, 8.895, 9.884], [2.851, 2.976, 9.821], [-2.874, 2.963, 9.865], [-5.692, 5.912, 9.758], [0.016, -0.008, 9.775], [0.016, 5.928, 9.759], [-1.75, 7.089, 10.3], [-7.462, 7.093, 10.263], [-1.726, 1.17, 10.331], [-6.893, 4.179, 10.451], [-6.889, 10.122, 10.421], [-1.14, 4.173, 10.439], [-8.316, 5.493, 11.943], [3.095, 5.463, 11.981], [-2.647, 5.47, 11.996], [-0.066, 8.527, 11.905], [-5.846, 8.53, 11.872], [-0.029, 2.688, 11.89], [-3.688, 9.343, 11.853], [2.11, 3.344, 11.808], [-3.597, 3.297, 11.84], [-4.957, 6.209, 11.8], [-10.771, 6.281, 11.871], [0.805, 6.155, 11.794], [-6.733, 4.073, 13.513], [-6.826, 10.1, 13.451], [-1.184, 4.104, 13.563], [-1.425, 7.008, 13.489], [-7.216, 7.052, 13.466], [-2.125, 0.846, 14.328], [-5.442, 5.764, 13.751], [6.237, 5.501, 13.767], [0.275, 5.704, 13.731], [3.096, 8.093, 15.552], [2.476, 5.688, 15.356], [1.412, 9.846, 15.66], [0.797, 7.485, 15.685], [6.03, 10.926, 15.981], [5.475, 8.639, 15.676], [-0.918, 9.361, 15.31], [-1.516, 6.97, 15.366], [3.77, 10.393, 15.33], [-2.653, 11.063, 15.652], [-3.175, 8.671, 15.686], [1.985, 12.197, 15.627], [-4.276, 12.828, 15.675], [-4.874, 10.332, 15.879], [0.301, 13.934, 15.684], [-0.367, 11.59, 16.018], [-6.651, 12.234, 15.696], [-7.133, 9.795, 15.308], [-1.965, 13.348, 15.235], [-3.69, 15.161, 15.619], [4.092, 9.162, 17.595], [3.495, 6.771, 17.678], [2.398, 10.886, 17.608], [1.814, 8.523, 17.646], [1.237, 6.18, 17.713], [6.406, 9.647, 17.77], [0.12, 10.244, 17.744], [-0.521, 7.966, 17.563], [4.624, 11.547, 17.658], [-1.687, 12.155, 17.722], [-2.177, 9.739, 17.614], [-2.761, 7.329, 17.614], [-3.323, 13.877, 17.608], [-3.925, 11.495, 17.711], [-4.477, 9.078, 17.743], [0.674, 12.69, 17.74], [-5.636, 13.265, 17.672], [-6.237, 10.913, 17.689], [-1.084, 14.514, 17.529], [-8.492, 10.347, 17.539], [5.044, 10.168, 19.666], [4.472, 7.794, 19.666], [3.329, 11.948, 19.666], [2.757, 9.575, 19.666], [2.185, 7.201, 19.666], [1.613, 4.827, 19.666], [1.042, 11.355, 19.666], [0.47, 8.981, 19.666], [-0.102, 6.608, 19.666], [-0.674, 13.135, 19.666], [-1.245, 10.762, 19.666], [-1.817, 8.388, 19.666], [-2.389, 14.916, 19.666], [-2.961, 12.542, 19.666], [-3.532, 10.168, 19.666], [-4.104, 7.794, 19.666], [-4.676, 14.322, 19.666], [-5.248, 11.948, 19.666], [-5.82, 9.575, 19.666], [-7.535, 11.355, 19.666], [3.138, 8.19, 21.668], [2.566, 5.816, 21.668], [1.423, 9.97, 21.668], [0.851, 7.597, 21.668], [5.997, 11.157, 21.668], [5.425, 8.784, 21.668], [-0.864, 9.377, 21.668], [-1.436, 7.003, 21.668], [3.71, 10.564, 21.668], [-2.58, 11.157, 21.668], [-3.151, 8.784, 21.668], [1.995, 12.344, 21.668], [-4.295, 12.938, 21.668], [-4.867, 10.564, 21.668], [0.279, 14.124, 21.668], [-0.292, 11.751, 21.668], [-6.582, 12.344, 21.668], [-7.154, 9.97, 21.668], [-2.008, 13.531, 21.668], [-3.723, 15.311, 21.668]]}, "structure_relaxed_by_DFT": {"cell_angstrom": [[5.718, 5.934, 0.0], [-11.435, 5.934, 0.0], [0.0, 0.0, 27.168]], "elements": ["In", "In", "In", "O", "O", "O", "O", "O", "O", "La", "La", "La", "La", "La", "La", "O", "O", "O", "O", "O", "O", "O", "O", "O", "O", "O", "O", "In", "In", "In", "In", "In", "In", "O", "O", "O", "O", "O", "O", "La", "La", "La", "La", "La", "La", "O", "O", "O", "O", "O", "O", "O", "O", "O", "O", "O", "O", "In", "In", "In", "Ni", "Ni", "Ni", "Ni", "Ni", "Ni", "Ni", "Ni", "Ni", "Ni", "Ni", "Ni", "Ni", "Ni", "Ni", "Ni", "Ni", "Ni", "Ni", "Ni", "Ni", "Ni", "Ni", "Ni", "Ni", "Ni", "Ni", "Ni", "Ni", "Ni", "Ni", "Ni", "Ni", "Ni", "Ni", "Ni", "Ni", "Ni", "Ni", "Ni", "Ni", "Ni", "Ni", "Ni", "Ni", "Ni", "Ni", "Ni", "Ni", "Ni", "Ni", "Ni", "Ni", "Ni", "Ni", "Ni", "Ni", "Ni", "Ni", "Ni", "Ni", "Ni", "Ni", "Ni", "Ni", "Ni", "Ni", "Ni", "Ni", "Ni", "Ni", "Ni", "Ni", "Ni", "Ni", "Ni", "Ni", "Ni", "Ni", "Ni"], "positions_angstrom": [[-2.183, 9.665, 5.789], [3.535, 3.73, 5.789], [-2.183, 3.73, 5.789], [-2.597, 8.63, 7.614], [-8.315, 8.63, 7.614], [-2.597, 2.696, 7.614], [-9.397, 4.928, 6.156], [2.039, 4.928, 6.156], [-3.679, 4.928, 6.156], [-2.805, 6.284, 7.884], [-8.523, 6.284, 7.884], [2.913, 6.284, 7.884], [-5.233, 9.379, 7.538], [0.484, 3.444, 7.538], [-5.233, 3.444, 7.538], [-0.464, 8.86, 5.5], [-6.182, 8.86, 5.5], [-0.464, 2.926, 5.5], [-6.4, 5.474, 7.747], [5.035, 5.474, 7.747], [-0.682, 5.474, 7.747], [-3.978, 10.692, 9.297], [1.74, 4.758, 9.297], [-3.978, 4.758, 9.297], [-4.599, 7.725, 9.297], [1.119, 1.79, 9.297], [1.119, 7.725, 9.297], [-2.89, 8.892, 9.872], [2.863, 2.978, 9.809], [-2.871, 2.965, 9.861], [-5.689, 5.916, 9.749], [0.02, -0.009, 9.757], [0.017, 5.925, 9.753], [-1.749, 7.084, 10.302], [-7.452, 7.094, 10.248], [-1.716, 1.18, 10.318], [-6.885, 4.173, 10.411], [-6.882, 10.128, 10.382], [-1.148, 4.185, 10.457], [-8.326, 5.492, 11.904], [3.104, 5.489, 11.948], [-2.654, 5.474, 11.972], [-0.07, 8.531, 11.871], [-5.843, 8.549, 11.844], [0.012, 2.67, 11.853], [-3.685, 9.333, 11.836], [2.12, 3.348, 11.788], [-3.593, 3.306, 11.843], [-4.905, 6.203, 11.779], [-10.758, 6.273, 11.853], [0.804, 6.144, 11.784], [-6.763, 4.087, 13.41], [-6.836, 10.119, 13.383], [-1.012, 3.908, 13.764], [-1.426, 6.926, 13.448], [-7.196, 7.067, 13.38], [-2.142, 0.836, 14.204], [-5.479, 5.758, 13.71], [6.172, 5.533, 13.748], [0.293, 5.69, 13.712], [3.01, 8.106, 15.49], [2.449, 5.743, 15.403], [1.338, 9.889, 15.684], [0.74, 7.531, 15.719], [5.987, 11.022, 15.984], [5.376, 8.765, 15.429], [-0.976, 9.391, 15.275], [-1.552, 6.993, 15.386], [3.655, 10.478, 15.426], [-2.708, 11.103, 15.675], [-3.236, 8.708, 15.662], [1.906, 12.252, 15.667], [-4.344, 12.871, 15.694], [-4.928, 10.4, 15.876], [0.22, 13.992, 15.716], [-0.424, 11.649, 15.983], [-6.704, 12.32, 15.674], [-7.19, 9.844, 15.305], [-2.038, 13.399, 15.173], [-3.745, 15.198, 15.654], [4.041, 9.183, 17.565], [3.438, 6.807, 17.664], [2.335, 10.922, 17.633], [1.754, 8.572, 17.655], [1.178, 6.228, 17.741], [6.339, 9.699, 17.758], [0.048, 10.304, 17.748], [-0.575, 8.008, 17.594], [4.57, 11.575, 17.681], [-1.748, 12.173, 17.711], [-2.243, 9.764, 17.612], [-2.828, 7.367, 17.624], [-3.39, 13.914, 17.637], [-3.996, 11.549, 17.731], [-4.546, 9.127, 17.743], [0.602, 12.732, 17.753], [-5.705, 13.351, 17.618], [-6.299, 10.971, 17.691], [-1.142, 14.54, 17.564], [-8.554, 10.37, 17.571], [4.984, 10.199, 19.686], [4.412, 7.826, 19.686], [3.269, 11.98, 19.686], [2.697, 9.606, 19.686], [2.125, 7.232, 19.686], [1.553, 4.858, 19.686], [0.982, 11.386, 19.686], [0.41, 9.012, 19.686], [-0.162, 6.639, 19.686], [-0.734, 13.166, 19.686], [-1.305, 10.793, 19.686], [-1.877, 8.419, 19.686], [-2.449, 14.947, 19.686], [-3.021, 12.573, 19.686], [-3.592, 10.199, 19.686], [-4.164, 7.826, 19.686], [-4.736, 14.353, 19.686], [-5.308, 11.98, 19.686], [-5.88, 9.606, 19.686], [-7.595, 11.386, 19.686], [3.078, 8.221, 21.688], [2.506, 5.848, 21.688], [1.363, 10.002, 21.688], [0.791, 7.628, 21.688], [5.937, 11.188, 21.688], [5.365, 8.815, 21.688], [-0.924, 9.408, 21.688], [-1.496, 7.034, 21.688], [3.65, 10.595, 21.688], [-2.64, 11.188, 21.688], [-3.211, 8.815, 21.688], [1.935, 12.375, 21.688], [-4.355, 12.969, 21.688], [-4.927, 10.595, 21.688], [0.219, 14.156, 21.688], [-0.352, 11.782, 21.688], [-6.642, 12.375, 21.688], [-7.214, 10.002, 21.688], [-2.068, 13.562, 21.688], [-3.783, 15.342, 21.688]]}, "notes_on_the_results": {"warnings": ["This interface has reacted: the film has pulled 1 O out of place, breaking each one's shortest bond to the ceramic.", "The ceramic's top, from which the height is taken, is at its highest O, and 0.23 Å above the bare face's. Of the atoms in its outer 1 Å, 1 of 6 O has risen by 0.82 Å and 3 of 6 O have sunk by 0.21 to 0.59 Å. The rest have kept their heights within 0.1 Å.", "The film wasn't laid on the reconstruction whose surface energy is given, but on a costlier one. On the lower one its height, its structure and any barrier could differ a good deal."], "why_null": "Values of work_of_adhesion_J_per_m2, work_to_part_J_per_m2, work_to_part_before_sides_relax_J_per_m2, work_to_part_by_PET_MAD_J_per_m2, given_back_as_sides_relax_J_per_m2 and contact_angle_degrees that aren't known to be sound are left out."}, "run_times": ["search of a film's placings with PET-MAD (140 atoms): 122 s on 16 vCPUs (AMD EPYC).", "r²SCAN+rVV10 relaxation of a slab (140 atoms): 764 s on 60 vCPUs (AMD EPYC).", "r²SCAN+rVV10 relaxation of a slab, 5 runs (60 to 80 atoms): 57 to 1,660 s each on 16 vCPUs (AMD EPYC).", "r²SCAN+rVV10 levels of a slab (140 atoms): 155 s on 60 vCPUs (AMD EPYC)."]}